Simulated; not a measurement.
{"formula": "BaNiGa3", "space_group": "I4mm", "property": "optical response and colour of a metal", "method": {"name": "r²SCAN", "program": "dft", "known_error": "In our tests on 21 metals, its reflectance near 633 nm missed the measured one by 4 percentage points in the median, but by 19 to 28 in copper, TiN and AuAl₂, and in an earlier test by 38 in VN."}, "notes": ["The spectrum is that of independent particles, without local fields or spin–orbit coupling. The free electrons' damping isn't calculated, but taken as 0.1 eV. The transitions between bands are smeared by 0.1 eV, and their lifetimes, which would smooth peaks and dips, are left out.", "A reflectance is a flat surface's at normal incidence, and the colour is that of its mirror reflection in daylight. They and ε are means over polarisations. The film is free-standing and has that mean ε, and the sunlight is AM1.5G. The sphere is far smaller than the wavelength, and a value for a range is a mean over photon energy.", "The lowest plasmon is taken as the first energy at which ε₁ rises through zero with an ε₂ under 2, or under 5 if that zero is sharp. The strongest peak of energy loss can lie far higher. Over 8 eV ε₁ often grazes zero, so the plasmon can be many eV wide, and another zero could have counted. Its energy hasn't been tested against measurement."], "values": {"unscreened_plasma_energy_of_free_electrons_eV": 4.86, "least_unscreened_plasma_energy_over_polarisations_eV": 4.07, "polarisation_of_plasmon_and_onset": "across c", "lowest_plasmon_eV": 11.79, "interband_onset_eV": null, "reflectance_percent": {"450 nm": 48, "550 nm": 52, "633 nm": 59, "650 nm": 61}, "permittivity_at_633_nm": {"ε1": -6.3, "ε2": 13}, "interband_ε2": {"0.5 eV": 54, "0.75 eV": 40, "1 eV": 42, "1.25 eV": 29, "1.5 eV": 25, "2 eV": 13, "3 eV": 11, "5 eV": 7.9}, "plasmonic_quality_−ε1/ε2_at_633_nm": 0.47, "colour_CIELAB": {"L*": 78, "a*": 3, "b*": 4, "C*": 5}, "sunlight_absorbed_by_an_opaque_piece_percent": 38, "daylight_through_a_10_nm_film_percent": 32, "width_of_hyperbolic_range_eV": 0.0, "absorption_of_a_small_sphere_in_water_um2_per_um3": {"400 to 700 nm": 20, "700 to 1350 nm": 4.9}, "mean_interband_ε2_from_800_to_2500_nm": 36}, "structure": {"cell": {"a": 4.425, "c": 10.57}, "sites": [["Ba", "2a", 0, 0, 0], ["Ni", "2a", 0, 0, 0.3641], ["Ga", "2a", 0, 0, 0.6036], ["Ga", "4b", 0, 0.5, 0.2576]], "relaxed_in": "r²SCAN", "starting_structure": "a calculated one from the Alexandria database"}, "ground_state": {"method": "r²SCAN", "program": "dft", "energy_above_hull_meV_per_atom": 119, "magnetic_order": "none"}, "notes_on_the_results": {"notes": ["The free electrons' plasma energy is 4.86 eV (5.2 across c and 4.1 along c). The plasmon is given for light polarised across c, where the crystal conducts best. With the transitions between bands, the lowest plasmon lies at 11.79 eV, where that polarisation's ε₁ rises through zero and ε₂, with the free electrons' part, is 0.59.", "For light polarised across c, the ε₂ of the transitions between bands is already over 1 at 0.3 eV, the lowest energy that is looked at, so no onset is given. A clear window, in which it stays under 1 just above the plasmon, is looked for only where the plasmon lies under 5 eV.", "At 633 nm, depending on the polarisation, it reflects 60% across c and 57% along c, a contrast of 3 points.", "The absorption of a small sphere of it in water has no strong, clear peak between 0.5 and 5 eV, but rises to 70 μm² per μm³ by 5 eV. The sphere's plasmon needs ε₁ near −3.5 and a small ε₂.", "From 4.00 eV to 5.00 eV, ε₁ is negative for one polarisation and positive for another, and that is the widest of several such stretches. But to count as hyperbolic it has to be larger in size than ε₂ in both, and no such range is 0.05 eV wide. Within that stretch it comes nearest at 4.76 eV, where ε is −2.8 + 6.1i across c and 1.6 + 9.1i along c."]}, "run_times": {"this_property": ["r²SCAN single point with independent-particle optics (5 atoms, 576 k-points, 76 bands, k·p interpolation between the k-points): 2.3 min on 4 vCPUs (Intel Xeon)."]}}